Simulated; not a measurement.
{"material": "amorphous SiO₂/largely crystalline HfO₂ with an oxide layer of 75% Cs and 25% Pb", "family": "dipole layers between amorphous silica and largely crystalline hafnia", "design": {"dopant": "Cs", "codopant": "Pb", "share": 25}, "added_cations_1e14_per_cm2": {"Cs": 5.44, "Pb": 1.81}, "method": "Learned potentials made this structure. NEP89 quenched the two films, and PET-MAD relaxed them, and then, with every mass set to 25 u, melted the middle of the stack at 5000 K, held it at 3200 K for 4.5 ps, cooled it to 1400 K in 9 ps and then to 100 K, and relaxed it. r²SCAN at 500 eV (PAW, Γ point, dipole correction) then relaxed it for up to 12 steps, towards 0.12 eV/Å. Atoms tagged 0 stayed where the potentials put them, and those tagged 2 moved as one body. The undoped stacks' and crystalline oxides' values were calculated beforehand in the DFT code, with the same PAW files. A threshold shift is the vacuum step of a blank, which is the same stack with a layer of HfO₂, less this stack's.", "check_against_measurements": "This method missed its check: for six elements, differences between mean shifts were 0.32 V off, where 0.25 was allowed and predicting no change gives 0.44. That supports a large change's direction, and not its size. The other quantities are unchecked. No measured shift was compared for Cs. No measured shift was compared for Pb.", "limits": "There is no silicon channel, gate metal or fixed charge, and the layer was put at the interface by hand. The potentials have no explicit long-range electrostatics. PET-MAD's energies favour large dipoles more than r²SCAN's do, so it probably exaggerates differences between layers. The slab's free faces can set its gap. The melt's height is fixed by an assumed volume for each oxide, which the added thickness mostly repeats.", "note": "This is one small glass. Its step scatters from glass to glass by 0.6 to 1.2 V, depending on the layer, so only the mean of many is a prediction. A state's shares are as the DFT code divides it among the atoms, and another division would give other shares.", "zero_of_the_shifts": "The blank only adds HfO₂ to HfO₂, which should shift nothing, yet its vacuum step lies 0.26 ± 0.05 V from that of the stack with no layer, for an unknown cause. So the zero of these shifts is unsure by about that much, and those from the blank were mostly more negative than the measured ones.", "threshold_shift_of_all_cells_V": {"mean": -2.036, "standard_error": 0.105, "cells": 127, "mean_from_the_stack_with_no_layer": -1.767}, "r2SCAN": {"vacuum_step_hafnia_less_silica_eV": 0.791, "slab_gap_eV": 2.62, "highest_filled_state_shares": {"Si": 0.0, "O": 0.83, "Hf": 0.04, "Pb": 0.12, "Cs": 0.01}, "lowest_empty_state_shares": {"Si": 0.14, "O": 0.53, "Hf": 0.01, "Pb": 0.04, "Cs": 0.28}, "threshold_shift_V": -2.632, "largest_force_left_eV_per_angstrom": 0.11, "dopants": {"Cs": {"effective_coordination_number": 4.7, "oxygen_bond_angstrom": 3.039, "share_of_its_oxygens_on_Si": 0.45, "share_of_its_oxygens_on_Hf": 0.55}, "Pb": {"effective_coordination_number": 4.77, "oxygen_bond_angstrom": 2.378, "share_of_its_oxygens_on_Si": 0.0, "share_of_its_oxygens_on_Hf": 1.0}}, "Si_O_Si_bridges": 48, "oxygens_on_one_Si": 1, "O_O_bonds": 0}, "structure_from_the_learned_potentials": {"cell_angstrom": [10.5, 10.5, 30.0], "elements": "Si O O O O Si Si O O O Si O Si O O Si Si O Si Si O O O O O O O Si O O Si O O O O O O O Si O Si Si O O Si O Si O O O O Si O O O O Si O O O Si O O Si O O Si O O Si Si Si O O O O Hf O O Hf Hf O O O O O Hf O O O O O Hf O O O Hf O O O O O O Hf O O Hf Hf Hf O O O O O Hf O O Hf Hf Hf O O Hf O O Hf O O O O Hf Hf O O Hf O Hf O Hf Hf O Hf Hf O O Pb Cs O Cs O O O Pb Cs Cs Cs Cs", "tags": "1111101001001000110101010100110100111100100110101001001000011110010110111121112112111211121211222122111121221212211111122222212121221122221222221111111111111", "positions_angstrom": [[7.795, 5.415, 10.987], [7.713, 8.406, 12.117], [2.534, 8.518, 11.053], [8.932, 0.149, 12.067], [6.622, 6.522, 10.96], [1.683, 9.349, 5.739], [9.096, 7.114, 9.31], [3.358, 4.165, 8.335], [4.925, 0.256, 5.497], [8.756, 8.64, 9.86], [9.61, 0.079, 5.923], [5.833, 0.377, 7.963], [3.032, 1.844, 11.297], [0.012, 7.313, 8.615], [5.95, 8.423, 5.167], [5.747, 9.278, 8.233], [7.697, 2.599, 9.718], [2.456, 3.29, 11.811], [7.364, 8.308, 6.011], [5.931, 1.02, 11.619], [2.105, 6.207, 7.582], [0.344, 4.67, 12.471], [8.967, 1.576, 5.745], [9.394, 2.596, 13.314], [4.511, 8.769, 7.288], [5.745, 8.706, 9.743], [7.072, 8.589, 7.595], [4.584, 9.181, 5.694], [6.44, 1.644, 10.191], [2.093, 0.553, 11.724], [1.116, 0.447, 8.044], [4.474, 1.678, 12.06], [8.209, 4.13, 6.436], [3.106, 8.949, 5.016], [9.492, 4.819, 14.807], [2.654, 5.976, 12.108], [7.307, 4.158, 10.026], [5.826, 9.948, 11.83], [8.014, 2.541, 6.667], [8.266, 6.064, 8.336], [8.984, 9.149, 11.412], [0.682, 6.831, 7.211], [0.907, 7.991, 6.132], [0.129, 8.99, 11.661], [6.188, 8.238, 11.288], [1.533, 2.036, 8.029], [8.592, 1.712, 12.237], [8.243, 2.182, 8.239], [1.522, 4.998, 9.985], [2.145, 10.183, 7.051], [6.48, 2.259, 6.26], [1.446, 9.706, 10.975], [10.131, 0.107, 7.481], [10.202, 5.732, 6.555], [8.908, 2.311, 10.763], [7.892, 6.78, 5.842], [8.597, 5.654, 6.786], [3.987, 2.076, 7.069], [8.492, 9.428, 5.604], [9.197, 6.162, 10.622], [1.669, 4.73, 11.58], [3.654, 6.473, 9.764], [8.137, 4.762, 12.46], [5.31, 1.259, 6.701], [0.48, 10.253, 5.045], [3.394, 1.909, 9.73], [3.064, 2.584, 8.267], [1.156, 10.263, 9.508], [4.754, 7.639, 12.014], [2.675, 5.5, 8.902], [3.415, 7.174, 11.219], [9.474, 4.283, 13.341], [8.952, 5.425, 19.319], [5.547, 0.234, 19.358], [1.959, 9.302, 23.17], [0.409, 10.114, 17.631], [7.216, 9.367, 19.808], [5.894, 5.54, 19.207], [8.958, 9.302, 23.169], [3.723, 9.394, 19.557], [1.978, 6.778, 20.748], [3.71, 8.976, 24.983], [0.211, 7.899, 20.998], [0.153, 5.397, 21.356], [7.226, 7.908, 21.175], [1.955, 1.33, 22.969], [0.13, 4.14, 19.709], [0.21, 2.737, 21.181], [3.735, 7.931, 20.982], [5.458, 4.051, 23.169], [7.189, 2.69, 21.243], [8.959, 4.054, 23.172], [5.437, 6.751, 20.798], [1.975, 8.243, 19.229], [3.708, 1.283, 24.923], [0.207, 6.535, 24.934], [3.71, 10.415, 23.452], [7.239, 5.404, 21.382], [7.209, 6.534, 24.928], [1.96, 4.054, 23.167], [0.14, 0.179, 21.234], [7.188, 0.167, 21.364], [3.802, 0.165, 21.308], [5.424, 1.616, 20.849], [0.211, 3.724, 24.982], [3.619, 10.133, 17.49], [5.458, 7.83, 24.559], [0.208, 10.417, 23.453], [7.269, 4.132, 19.81], [7.207, 3.724, 24.984], [8.909, 2.949, 19.295], [0.208, 8.978, 24.982], [8.956, 1.33, 22.972], [3.646, 2.656, 20.662], [2.038, 0.982, 17.472], [3.6, 2.388, 17.25], [1.591, 5.458, 19.229], [8.938, 1.54, 20.855], [8.999, 6.826, 20.844], [8.958, 7.83, 24.56], [8.96, 6.582, 22.975], [3.71, 6.534, 24.931], [5.458, 2.579, 24.558], [5.456, 1.329, 22.972], [0.208, 1.284, 24.925], [1.918, 1.635, 20.871], [7.207, 8.975, 24.983], [1.291, 2.624, 18.794], [5.456, 6.577, 22.975], [5.55, 8.247, 19.224], [8.959, 2.579, 24.558], [1.958, 7.831, 24.563], [3.741, 5.477, 21.253], [5.862, 2.816, 19.066], [0.209, 5.169, 23.46], [5.46, 9.301, 23.167], [3.709, 5.168, 23.458], [7.209, 1.283, 24.93], [0.185, 9.432, 19.494], [7.209, 5.166, 23.457], [1.957, 6.582, 22.978], [1.959, 2.579, 24.555], [7.21, 10.417, 23.456], [3.708, 3.725, 24.983], [6.997, 1.748, 12.662], [3.781, 4.185, 18.91], [3.793, 10.046, 14.367], [1.507, 1.179, 15.621], [9.127, 1.871, 16.638], [8.78, 0.218, 19.346], [2.046, 0.218, 19.516], [8.88, 8.218, 19.208], [5.392, 1.24, 17.325], [5.243, 4.505, 13.091], [1.761, 4.204, 15.728], [7.585, 6.609, 16.98], [0.113, 9.174, 15.128]]}, "structure_after_r2SCAN": {"cell_angstrom": [10.5, 10.5, 30.0], "elements": "Si O O O O Si Si O O O Si O Si O O Si Si O Si Si O O O O O O O Si O O Si O O O O O O O Si O Si Si O O Si O Si O O O O Si O O O O Si O O O Si O O Si O O Si O O Si Si Si O O O O Hf O O Hf Hf O O O O O Hf O O O O O Hf O O O Hf O O O O O O Hf O O Hf Hf Hf O O O O O Hf O O Hf Hf Hf O O Hf O O Hf O O O O Hf Hf O O Hf O Hf O Hf Hf O Hf Hf O O Pb Cs O Cs O O O Pb Cs Cs Cs Cs", "tags": "1111101001001000110101010100110100111100100110101001001000011110010110111121112112111211121211222122111121221212211111122222212121221122221222221111111111111", "positions_angstrom": [[7.759, 5.404, 10.994], [7.746, 8.395, 12.106], [2.548, 8.477, 11.046], [8.968, 0.149, 11.985], [6.647, 6.559, 10.893], [1.683, 9.349, 5.739], [9.096, 7.092, 9.326], [3.358, 4.165, 8.335], [4.925, 0.256, 5.497], [8.75, 8.628, 9.836], [9.61, 0.079, 5.923], [5.833, 0.377, 7.963], [3.058, 1.831, 11.299], [0.012, 7.313, 8.615], [5.95, 8.423, 5.167], [5.747, 9.278, 8.233], [7.701, 2.618, 9.718], [2.448, 3.26, 11.795], [7.364, 8.308, 6.011], [5.961, 1.016, 11.6], [2.105, 6.207, 7.582], [0.344, 4.674, 12.42], [8.967, 1.576, 5.745], [9.442, 2.583, 13.269], [4.511, 8.769, 7.288], [5.736, 8.7, 9.722], [7.072, 8.589, 7.595], [4.584, 9.181, 5.694], [6.462, 1.644, 10.174], [2.123, 0.526, 11.678], [1.116, 0.447, 8.044], [4.505, 1.65, 12.041], [8.209, 4.13, 6.436], [3.106, 8.949, 5.016], [9.505, 4.802, 14.753], [2.676, 5.958, 12.106], [7.3, 4.169, 9.99], [5.892, 9.938, 11.772], [8.014, 2.541, 6.667], [8.266, 6.064, 8.336], [9.002, 9.139, 11.383], [0.682, 6.831, 7.211], [0.907, 7.991, 6.132], [0.144, 8.963, 11.617], [6.214, 8.223, 11.262], [1.533, 2.036, 8.029], [8.631, 1.704, 12.199], [8.243, 2.182, 8.239], [1.53, 4.994, 9.977], [2.145, 10.183, 7.051], [6.48, 2.259, 6.26], [1.478, 9.679, 10.958], [10.131, 0.107, 7.481], [10.202, 5.732, 6.555], [8.927, 2.338, 10.738], [7.892, 6.78, 5.842], [8.597, 5.654, 6.786], [3.987, 2.076, 7.069], [8.492, 9.428, 5.604], [9.185, 6.134, 10.624], [1.7, 4.714, 11.575], [3.669, 6.466, 9.746], [8.115, 4.726, 12.447], [5.31, 1.259, 6.701], [0.48, 10.253, 5.045], [3.408, 1.903, 9.717], [3.064, 2.584, 8.267], [1.171, 10.226, 9.482], [4.785, 7.642, 11.99], [2.675, 5.5, 8.902], [3.452, 7.136, 11.221], [9.485, 4.269, 13.286], [9.468, 5.25, 18.907], [6.063, 0.06, 19.003], [2.489, 9.1, 22.796], [0.944, 9.909, 17.257], [7.737, 9.18, 19.462], [6.4, 5.361, 18.82], [9.487, 9.1, 22.794], [4.223, 9.231, 19.189], [2.497, 6.592, 20.378], [4.239, 8.774, 24.608], [0.731, 7.714, 20.614], [0.671, 5.195, 20.952], [7.747, 7.73, 20.808], [2.484, 1.128, 22.594], [0.648, 3.972, 19.252], [0.816, 2.532, 20.668], [4.259, 7.755, 20.614], [5.988, 3.849, 22.794], [7.709, 2.517, 20.864], [9.489, 3.852, 22.797], [5.954, 6.576, 20.426], [2.502, 8.091, 18.879], [4.238, 1.081, 24.548], [0.737, 6.333, 24.559], [4.24, 10.213, 23.078], [7.771, 5.219, 20.988], [7.738, 6.332, 24.554], [2.489, 3.852, 22.792], [0.683, -0.013, 20.882], [7.712, -0.002, 20.984], [4.292, -0.008, 20.931], [5.963, 1.447, 20.478], [0.741, 3.522, 24.607], [4.138, 9.997, 17.139], [5.988, 7.628, 24.184], [0.737, 10.215, 23.078], [7.788, 3.947, 19.423], [7.737, 3.522, 24.609], [9.415, 2.761, 18.934], [0.737, 8.776, 24.607], [9.486, 1.128, 22.597], [4.155, 2.469, 20.221], [2.498, 0.891, 17.046], [4.157, 2.208, 16.594], [2.131, 5.297, 18.83], [9.476, 1.363, 20.489], [9.527, 6.628, 20.471], [9.487, 7.628, 24.185], [9.489, 6.38, 22.6], [4.239, 6.332, 24.556], [5.987, 2.377, 24.184], [5.986, 1.127, 22.598], [0.738, 1.082, 24.55], [2.498, 1.399, 20.584], [7.736, 8.773, 24.608], [1.662, 2.578, 18.018], [5.986, 6.375, 22.6], [6.061, 8.081, 18.851], [9.488, 2.377, 24.183], [2.487, 7.629, 24.188], [4.272, 5.277, 20.822], [6.381, 2.626, 18.665], [0.738, 4.967, 23.085], [5.989, 9.099, 22.792], [4.239, 4.966, 23.083], [7.739, 1.081, 24.555], [0.71, 9.26, 19.142], [7.739, 4.964, 23.082], [2.487, 6.38, 22.603], [2.488, 2.377, 24.18], [7.739, 10.215, 23.081], [4.238, 3.523, 24.608], [7.043, 1.71, 12.646], [4.308, 4.042, 18.54], [4.043, 9.777, 14.196], [1.894, 0.973, 15.218], [9.569, 1.539, 16.392], [9.32, 0.036, 18.993], [2.543, 0.125, 19.094], [9.4, 8.04, 18.842], [5.891, 0.979, 16.945], [5.569, 3.718, 14.326], [1.868, 4.104, 15.519], [7.983, 6.586, 16.686], [0.483, 8.813, 14.905]]}, "run_times": ["melt and quench of 2 cells with the learned potential PET-MAD, 64 runs (157 atoms): 2,016 to 4,639 s each on 4 vCPUs (AMD EPYC, Intel Xeon).", "r²SCAN relaxation, 127 runs (157 atoms): 111 to 1,214 s each on 16 vCPUs (AMD EPYC, Intel Xeon).", "HSE06 single point, 4 runs (157 atoms): 427 to 659 s each on 16 vCPUs (AMD EPYC)."]}